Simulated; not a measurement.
{"formula": "Cs2PbCl2F2", "space_group": "I4/mmm", "property": "effective masses", "method": {"name": "r²SCAN+rVV10 without spin–orbit coupling or phonons, as the bare bands' conductivity masses, averaged over each edge's carriers at 300 K", "program": "The DFT code and BoltzTraP2 26.3.1", "known_error": "Without spin–orbit coupling, masses in compounds of Tl, Pb, Bi, Po or At can be far off, and in our tests on two lead chalcogenides were about four times the measured ones or more."}, "notes": ["A carrier's mass is the harmonic mean over directions.", "The distance to the next band is the least at one k-point, among the states within 0.1 eV of the edge.", "Spin–orbit coupling on its heavy atoms can change the masses markedly.", "Values are capped at 50 mₑ. A heavier mass is only rough, and the interpolation's noise can make it far too light.", "Coordinates of k are in the reciprocal axes of the conventional cell.", "The remaining notes are on the crystal's structure and ground state.", "Without spin–orbit coupling, the gap in r²SCAN+rVV10 of a halide of Tl or Pb is typically about 10% too narrow.", "With spin–orbit coupling a gap in r²SCAN+rVV10 is usually too narrow, so it needn't be nearer the real one than the gap without."], "structure": {"cell": {"a": 4.868, "c": 17.085}, "sites": [["Cs", "4e", 0, 0, 0.3695], ["Pb", "2a", 0, 0, 0], ["Cl", "4e", 0, 0, 0.1689], ["F", "4c", 0, 0.5, 0]], "relaxed_in": "r²SCAN+rVV10", "starting_structure": "a calculated one, made by putting other elements into a structure from the Materials Project or the Crystallography Open Database and relaxing it with the learned potential PET-OMat"}, "values": {"electron_mass_mₑ": 0.65, "electron_masses_by_direction_mₑ": {"in the ab plane": 0.54, "along c": 1.1}, "electron_density_of_states_mass_mₑ": 1.0, "effective_density_of_conduction_states_at_300_K_per_cm3": 2.6e+19, "conduction_bottom_at": "zone-boundary point k = (0.5, 0.5, 0)", "distance_to_the_next_conduction_band_eV": 0.06, "hole_mass_mₑ": 0.74, "hole_masses_by_direction_mₑ": {"in the ab plane": 0.5, "along c": "over 50"}, "hole_density_of_states_mass_mₑ": 1.8, "effective_density_of_valence_states_at_300_K_per_cm3": 5.9e+19, "valence_top_at": "zone-boundary point k = (0.5, 0.5, 0.5)", "distance_to_the_next_valence_band_eV": 1.37}, "ground_state": {"method": "r²SCAN+rVV10", "program": "dft", "energy_above_hull_meV_per_atom": 29, "magnetic_order": "none"}, "notes_on_the_results": {"notes": ["The valence band comes within 0.02 eV of its top at the zone-boundary point k = (0.5, 0.5, 0) too.", "Holes, whose edge lies at the zone-boundary point k = (0.5, 0.5, 0.5): 0.50 mₑ in the ab plane and 1700 along c, with a harmonic mean of 0.74. Their band comes within 0.02 eV of that edge at the zone-boundary point k = (0.5, 0.5, 0), where the gap counts as direct. Their density-of-states mass, with all bands and valleys, is 1.77 mₑ. At the edge's own wavevector, the next band lies 1.48 eV lower. Among the states within 0.1 eV of the edge, that vertical distance falls to about 1.37 eV."]}, "run_times": {"this_property": ["r²SCAN+rVV10 single point with band energies, 3 runs (7 atoms, 75 k-points): from 9 s (bands at 82 k-points) to 19 s (bands at 95 k-points) on 4 vCPUs (Intel Xeon), summing to 38 s.", "r²SCAN+rVV10 single point with band energies, 3 runs (7 atoms, 75 k-points): from 7 s (bands at 139 k-points) to 10 s (bands at 320 k-points) on 16 vCPUs (Intel Xeon), summing to 25 s.", "BoltzTraP2, band interpolation and Boltzmann transport (7 atoms, 3 bands, 322 irreducible k-points): 7 s on 4 vCPUs (AMD EPYC).", "Together these used 9.7 vCPU-minutes."]}}